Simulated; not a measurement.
{"formula": "PtSe2", "space_group": "R-3m", "property": "Bader charges", "method": {"name": "r²SCAN+rVV10, with Bader's analysis of the density", "program": "our DFT code", "known_error": "In our tests on over 100 crystals, our DFT code's and VASP's mean charges of an element differed by 0.01 e in the median, and by about 0.3 e at most, in perchlorates, where our DFT code's match a calculation with all the electrons."}, "notes": ["A Bader charge is not an oxidation state: in a salt it's usually smaller, and in an alloy it also counts how the atoms share the space.", "Our own script averages the atoms' charges, and gives any maximum of the density on a bond between two like atoms of a non-metal or metalloid to those atoms.", "The values leave out spin–orbit coupling."], "caution": "The crystal's structure or ground state is in some doubt; see the notes after the results.", "structure": {"cell": {"a": 3.692, "c": 17.276}, "sites": [["Pt", "3a", 0, 0, 0], ["Se", "6c", 0, 0, 0.2568]], "relaxed_in": "r²SCAN+rVV10", "starting_structure": "a calculated one from the Open Quantum Materials Database"}, "values": {"mean_charges_e": {"Pt": 0.18, "Se": -0.09}, "mean_basin_volumes_Å3": {"Pt": 17.6, "Se": 25.2}}, "ground_state": {"method": "r²SCAN+rVV10", "program": "our DFT code", "energy_above_hull_meV_per_atom": 10, "magnetic_order": "none"}, "notes_on_the_results": {"notes": ["The remaining notes are on the crystal's structure and ground state.", "The crystal lies 10 meV per atom above another structure of this formula, a measured one (COD 1539198) in space group P-3m1.", "In r²SCAN+rVV10, a gap as narrow as this crystal's is often half the real one, or less."]}, "run_times": {"this_property": ["Our DFT code, r²SCAN+rVV10 single point with Bader charges (3 atoms, 675 k-points): 7 s on 4 vCPUs (AMD EPYC)."]}}